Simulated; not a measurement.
{"formula": "YRuIr2B", "space_group": "P4/mmm", "property": "electric field gradients and quadrupole couplings", "method": {"name": "r²SCAN", "program": "dft", "known_error": "These runs use's own PAW data, which differ from the ground state's."}, "notes": ["The gradients are for atoms at rest. Vzz is the tensor's principal value of largest size. A coupling is the size of eQVzz/h, for the isotope's tabulated quadrupole moment Q (Stone, IAEA, INDC(NDS)-0833, 2021).", "Spin–orbit coupling is left out, which can move the gradients at and beside Ir. In our tests it moved some heavy elements' by next to nothing, and Bi's in Bi₂Se₃ by over half."], "caution": "Some of these results are doubtful; see the notes after them.", "values": {"sites": {"Y": {"Vzz_1e21_V_per_m2": -0.93, "asymmetry": 0.0}, "Ru": {"Vzz_1e21_V_per_m2": -4.48, "asymmetry": 0.0, "isotope": "101Ru", "quadrupole_coupling_size_MHz": 49.8, "highest_NQR_line_MHz": 14.9}, "Ir": {"Vzz_1e21_V_per_m2": -15.1, "asymmetry": 0.73, "Vzz_axis": "at right angles to c (towards a neighbouring B)", "isotope": "191Ir", "quadrupole_coupling_size_MHz": 297, "highest_NQR_line_MHz": 161}, "B": {"Vzz_1e21_V_per_m2": 0.11, "asymmetry": 0.0, "isotope": "11B", "quadrupole_coupling_size_MHz": 0.103, "highest_NQR_line_MHz": 0.052}}}, "structure": {"cell": {"a": 4.164, "c": 4.231}, "sites": [["Y", "1a", 0, 0, 0], ["Ru", "1c", 0.5, 0.5, 0], ["Ir", "2e", 0, 0.5, 0.5], ["B", "1d", 0.5, 0.5, 0.5]], "relaxed_in": "r²SCAN", "starting_structure": "a calculated one from the Alexandria database"}, "ground_state": {"method": "r²SCAN", "program": "dft", "energy_above_hull_meV_per_atom": 67, "magnetic_order": "none"}, "notes_on_the_results": {"notes": ["By Löwdin's projections in the DFT code, Ir's d orbitals hold 7.91 electrons, and dxy + dx²−y² − (dxz + dyz)/2 − dz² is +0.40, with z along the axis of Vzz. These counts move charge from anions to cations, so they compare only between sites with like neighbours, and to about 0.03 electron. A positive imbalance makes Vzz more positive, but uneven p orbitals, which aren't counted, often outweigh it.", "The gradient at Ir is less sure than the known error says.", "At Y, Ru and B, a coarser mesh of k-points may change the gradient by up to a quarter, or by 0.04 × 10²¹ V/m² where it is small."]}, "run_times": {"this_property": ["r²SCAN single point with electric field gradients (5 atoms, 5,096 k-points): 34 s on 4 vCPUs (Intel Xeon).", "r²SCAN single point with electric field gradients on a coarser k-mesh as a check (5 atoms, 2,420 k-points): 19 s on 4 vCPUs (Intel Xeon).", "r²SCAN single point (5 atoms, 1,152 k-points): 8 s on 4 vCPUs (AMD EPYC).", "Together these used 4.1 vCPU-minutes."]}}